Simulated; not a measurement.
{"formula": "ScCo3Si7", "space_group": "R-3c", "property": "orbital make-up of the electronic states", "method": {"name": "r²SCAN, with Löwdin's projections of the states", "program": "our DFT code", "known_error": "In our tests on 61 crystals, our DFT code and VASP agreed within 0.05 eV on a centre and 1 point on a share nine times in ten, but another choice of orbitals often changes a share by 10 to 60% of itself, and typically moves a centre by 0.1 eV, or by 0.3 for an early metal's d and 0.7 for a metal's p."}, "notes": ["Our DFT code projects the states on free atoms' orbitals, made orthogonal by Löwdin's method, and our own script averages over energy, so counts and shares are approximate.", "A shell's centre is the mean energy of the middle 80% of its filled states, over all its element's atoms, and its marks are the means around their 10% and 90% points. Its count includes its share of the bonds, so a formally empty shell has one too.", "Energies are from the Fermi level, and states are counted down to −12 eV, or −17 for Sc 3d and Si 3p. A shell may have gaps between its marks, so its centre is a mean and needn't be a level. Weight in a distant band can pull a mark far out, and the centre too.", "Densities of states are of both spins, and are converged to about 5%, except beside narrow peaks and in dips. Those at the Fermi level are averaged over about 0.1 eV, so beside a steep edge they take in its tail.", "The rest of the states lies in shells that aren't named, such as most elements' outer s, or in no orbital, as between the atoms. Most metals' empty p shells aren't projected on, so their neighbours' counts and shares take in part of that weight.", "The d shell of Sc is wide enough to take in part of the neighbours' states, so its weight in the filled states and at the Fermi level can be too high.", "The remaining notes are on the crystal's structure and ground state.", "r²SCAN puts the magnetic metals Cr, Fe and Co too low in energy beside many of their compounds, so one that has been made can seem unstable, most of all where that element is among its competing phases."], "values": {"filled_shells": {"Sc 3d": {"electrons_per_atom": 2.0, "centre_eV": -3.3, "lower_mark_eV": -8.1, "upper_mark_eV": -1.3}, "Co 3d": {"electrons_per_atom": 8.1, "centre_eV": -2.83, "lower_mark_eV": -5.0, "upper_mark_eV": -1.6}, "Si 3p": {"electrons_per_atom": 2.8, "centre_eV": -5.38, "lower_mark_eV": -10.8, "upper_mark_eV": -1.8}}, "states_at_the_fermi_level_per_eV_per_atom": 0.16, "mean_states_per_eV_per_atom_in_ranges_from_the_fermi_level": {"−1.5 to 0 eV": 0.25, "−0.3 to 0 eV": 0.071, "0 to 0.3 eV": 0.3, "0 to 1.5 eV": 0.44}, "shares_at_the_fermi_level_percent": {"Co 3d": 41, "Si 3p": 33, "Sc 3d": 8, "the rest": 18}, "states_at_the_fermi_level_per_eV_per_atom_of_its_element": {"Sc 3d": 0.15, "Co 3d": 0.24, "Si 3p": 0.082}}, "structure": {"cell": {"a": 7.188, "c": 18.761}, "sites": [["Sc", "6b", 0, 0, 0], ["Co", "18e", 0.3227, 0, 0.25], ["Si", "6a", 0, 0, 0.25], ["Si", "36f", 0.0127, 0.2102, 0.1367]], "relaxed_in": "r²SCAN", "starting_structure": "a calculated one from the Alexandria database"}, "ground_state": {"method": "r²SCAN", "program": "our DFT code", "energy_above_hull_meV_per_atom": 35, "magnetic_order": "none"}, "notes_on_the_results": {"notes": ["Within 1.5 eV of the Fermi level the density of states, per eV and atom and averaged over about 0.1 eV, is highest (0.71) at the lower end of that range. Within 1.5 eV of the Fermi level it is lowest (0.053) at −0.20 eV."]}, "run_times": {"this_property": ["Our DFT code, r²SCAN single point with density of states (22 atoms, 6×6×6 k-mesh, 11×11×11 k-mesh for the density of states): 39 s on 16 vCPUs (AMD EPYC)."]}}